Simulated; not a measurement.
{"formula": "Si2CN4", "space_group": "Aea2", "property": "a dopant's or impurity's charge states, levels and formation energy", "of": {"defect": "V on Si's site"}, "series": ["Guests on Si's site in Si2CN4 (Aea2)", "V on Si's site in different crystals"], "results": {"r²SCAN": {"method": {"name": "r²SCAN supercell at one k-point, searched from several starting structures in PBEsol, corrected for its size, and set against HSE06's band edges, with the energies of the states that are stable or nearly so from a larger supercell of 168 atoms", "program": "VASP 6.6.1 for the supercells and the alignment of the band edges, and our DFT code for the host's permittivities, gap in HSE06 and competing phases, with our own scripts for the search, the relaxations and the size correction", "known_error": "As it's run here, against 45 measured levels of 3d metals on a site (19 in Si or Ge), this method was 0.21 eV off on average, or 17% of the gap (101% at worst), and mostly too high, where guessing mid-gap is 24% off. Any that it didn't find in the gap (8) count as at its edge. That missed our pass mark, since it often mistook the change from one guest to another. As it's run here, 30 levels of 3d metals were 0.19 eV from measured ones on average, or 22% of their mean depth, and mostly too high. Any that it didn't find in the gap (1) count as at its edge. The tests of the method as it's run here weren't blind: the calculation, and our rules for which values count, were refined after results on those cases had been seen, though nothing was fitted to them. With earlier builds and no larger supercell, a blind test passed our mark on 28 levels of Ti to Cu, nearly all in tetrahedral semiconductors, whose depths were 0.18 eV from measured ones on average (21% of the mean depth), though both in gaps of over 3.5 eV were 0.8 eV too high. Formation energies were checked only for 8 interstitial 3d metals in Si, and were 0.43 eV (16%) from measured ones on average, and mostly too low.", "formation_energies": "They are VASP's, all lowered by 0.14 eV, which is our DFT code's difference from it on single points at a charge of 0, each with its own elements. That is because VASP's PAW files here are lighter."}, "values": {"host_band_gap_in_HSE06_eV": 5.77, "stable_charges": [1, 0, -1, -2], "transition_levels": [{"charges": "+1/0", "above_valence_band_eV": 1.8, "below_conduction_band_eV": 3.97}, {"charges": "0/-1", "above_valence_band_eV": 3.1, "below_conduction_band_eV": 2.67}, {"charges": "-1/-2", "above_valence_band_eV": 5.22, "below_conduction_band_eV": 0.55}], "formation_energy_with_fermi_level_at_valence_band_top_eV": {"+1": -0.51, "0": 1.29, "-1": 4.38, "-2": 9.61, "-3": 16.3}, "formation_energy_with_fermi_level_in_mid_gap_eV": 1.29, "growth_for_these_energies": {"chemical_potentials_from_elements_at_0_K_eV": {"V": -2.71, "Si": -2.98}, "in_equilibrium_with": ["the phases into which the crystal would decompose, in its place", "solid Si₃N₄ from the Materials Project", "solid VN from the Materials Project"]}, "unpaired_electrons": {"+1": 0, "0": 1, "-1": 2, "-2": 3}}, "bader_charges": {"method": "Bader's partition of r²SCAN's density in our DFT code, on VASP's structures and spins, in units of e. They are usually much smaller than formal charges.", "by_the_cell's_charge": {"+1": {"guest": 2.09, "atom_that_it_replaces": 3.25, "nearest_neighbours": [{"element": "N", "count": 4, "mean_charge": -1.81, "in_the_perfect_crystal": -2.26}]}, "0": {"guest": 1.97, "atom_that_it_replaces": 3.25, "nearest_neighbours": [{"element": "N", "count": 4, "mean_charge": -1.94, "in_the_perfect_crystal": -2.26}]}, "−1": {"guest": 1.78, "atom_that_it_replaces": 3.25, "nearest_neighbours": [{"element": "N", "count": 4, "mean_charge": -2.05, "in_the_perfect_crystal": -2.26}]}, "−2": {"guest": 1.47, "atom_that_it_replaces": 3.25, "nearest_neighbours": [{"element": "N", "count": 4, "mean_charge": -2.11, "in_the_perfect_crystal": -2.26}]}}}, "second_code": {"method": "Our DFT code repeated the stable states in r²SCAN as single points on VASP's structures and spins, with its own PAW files and its own energies of the elements. It then searched each for a lower electronic state, with the spin free and the atoms held. The structures, the band edges, any change in a larger supercell and any hydrogen-like estimate are taken from the first calculation, so those aren't checked.", "levels_above_valence_band": {"(+1/0)": {"VASP_eV": 1.8, "dft_eV": 1.83, "difference_as_percent_of_the_gap": 0.5}, "(0/−1)": {"VASP_eV": 3.1, "dft_eV": 3.12, "difference_as_percent_of_the_gap": 0.3}, "(−1/−2)": {"VASP_eV": 5.22, "dft_eV": 5.24, "difference_as_percent_of_the_gap": 0.3}}, "formation_energy_from_the_elements_in_mid_gap": {"VASP_eV": 1.7, "dft_eV": 1.55, "difference_as_percent": -8.5}, "search_by_charge": {"+1": "It found no state more than 0.05 eV lower.", "0": "It found no state more than 0.05 eV lower.", "−1": "It found no state more than 0.05 eV lower.", "−2": "It found no state more than 0.05 eV lower."}}, "g0w0": {"method": "Our DFT code ran G₀W₀ from r²SCAN, without spin–orbit coupling, on the host's own cell, with a k-mesh of 3×3×3, and on the defect's closed shells, with the supercell's 84 sites and one k-point. A closed shell's quasiparticle gives the level with the atoms held, and our own code corrects that for the cell's size, taking its charge as a point. VASP's energy of the relaxation that follows is added where an electron leaves, and subtracted where one arrives. A level that takes several electrons at once is the mean of its steps. These levels weren't converged in the cell's size or checked against measurements, and a d or f level can depend strongly on the functional from which G₀W₀ starts.", "host's_gap_eV": 7.07, "levels": {"(+1/0)": {"r²SCAN's_level_as_percent_of_HSE06's_gap": 31, "G₀W₀'s_level_above_its_valence_band_eV": 2.17, "as_percent_of_its_gap": 31, "steps": [{"from_charge": 1, "to_charge": 0, "G₀W₀'s_level_with_the_atoms_held_eV": 2.9, "r²SCAN's_relaxation_energy_eV": 0.73, "change_in_a_larger_supercell_eV": 0.01}]}}}}, "HSE06": {"method": {"name": "HSE06 supercell at one k-point, with the atoms relaxed from where r²SCAN left them after a search in PBEsol, and corrected for its size, with r²SCAN's changes of energy in a larger supercell of 168 atoms", "program": "Our DFT code, after the semilocal runs in VASP 6.6.1, with our own scripts for the search, the relaxations and the size correction", "known_error": "As it's run here, against 45 measured levels of 3d metals on a site (19 in Si or Ge), this method was 0.18 eV off on average, or 16% of the gap (101% at worst), where guessing mid-gap is 24% off. Any that it didn't find in the gap (7) count as at its edge. That missed our pass mark, since it often mistook the change from one guest to another. As it's run here, 30 levels of 3d metals were 0.18 eV from measured ones on average, or 21% of their mean depth. Any that it didn't find in the gap (5) count as at its edge. The tests of the method as it's run here weren't blind: the calculation, and our rules for which values count, were refined after results on those cases had been seen, though nothing was fitted to them."}, "values": {"host_band_gap_eV": 5.78, "stable_charges": [1, 0, -1, -2], "transition_levels": [{"charges": "+1/0", "above_valence_band_eV": 1.4, "below_conduction_band_eV": 4.38}, {"charges": "0/-1", "above_valence_band_eV": 2.79, "below_conduction_band_eV": 2.99}, {"charges": "-1/-2", "above_valence_band_eV": 5.13, "below_conduction_band_eV": 0.65}], "capture_of_a_carrier": {"charge_before": 0, "captures": "electron", "zero_phonon_line_eV": 2.99, "relaxation_energy_eV": 0.89, "mean_phonon_energy_meV": 120, "huang_rhys_factor": 7.5, "classical_barrier_to_nonradiative_capture_eV": 1.23, "emission_peak_if_radiative_eV": 2.1, "emission_width_at_300_K_eV": 0.78}}}, "DD-RSH-CAM": {"method": {"name": "DD-RSH-CAM supercell at one k-point, with the atoms relaxed from where r²SCAN left them after a search in PBEsol, and corrected for its size, with r²SCAN's changes of energy in a larger supercell of 168 atoms", "program": "Our DFT code, after the semilocal runs in VASP 6.6.1, with our own scripts for the search, the relaxations and the size correction", "known_error": "As it's run here, against 42 measured levels of 3d metals on a site (19 in Si or Ge), this method was 0.23 eV off on average, or 19% of the gap (89% at worst), where guessing mid-gap is 24% off. Any that it didn't find in the gap (7) count as at its edge. That missed our pass mark, since it often mistook the change from one guest to another. It gave no value for 3 more. As it's run here, 27 levels of 3d metals were 0.44 eV from measured ones on average, or 51% of their mean depth. We count that as a miss. Any that it didn't find in the gap (7) count as at its edge. It gave no value for 3 more, which may be the harder ones. The tests of the method as it's run here weren't blind: the calculation, and our rules for which values count, were refined after results on those cases had been seen, though nothing was fitted to them."}, "values": {"host_band_gap_eV": 7.46, "stable_charges": [1, 0, -1, -2], "transition_levels": [{"charges": "+1/0", "above_valence_band_eV": 1.48, "below_conduction_band_eV": 5.98}, {"charges": "0/-1", "above_valence_band_eV": 2.97, "below_conduction_band_eV": 4.49}, {"charges": "-1/-2", "above_valence_band_eV": 5.94, "below_conduction_band_eV": 1.52}], "capture_of_a_carrier": {"charge_before": 0, "captures": "electron", "zero_phonon_line_eV": 4.49, "relaxation_energy_eV": 1.04, "mean_phonon_energy_meV": 128, "huang_rhys_factor": 8.1, "classical_barrier_to_nonradiative_capture_eV": 2.87, "emission_peak_if_radiative_eV": 3.45, "emission_width_at_300_K_eV": 0.86}}}}, "formation_energy_from_the_elements_in_mid_gap": {"about": "The guest comes from its element at 0 K, and any atom that it replaces returns to its own, so no compound limits their chemical potentials. The Fermi level is in the middle of HSE06's gap, and each method has its own lowest charge there. The elements have r²SCAN's structures and magnetic orders in each method, but for weak moments and moves worth under 0.05 eV, and any change that r²SCAN found in a larger supercell is added in each. Unless it's noted otherwise, the r²SCAN and rev-vdW-DF2 values are VASP's, shifted by our DFT code's difference from it on single points in r²SCAN. The HSE06 value comes from the same code and supercells as its levels, with no dispersion forces. The rev-vdW-DF2 value comes from single points in VASP on r²SCAN's structures and spins, at each charge within 0.5 eV of the lowest in r²SCAN. HSE06's and rev-vdW-DF2's formation energies haven't been checked against measurements. The charge in mid-gap is 0 in r²SCAN, −1 in HSE06, 0 in rev-vdW-DF2. HSE06's value rests on elemental V, and a hybrid is poorly suited to a metal with partly filled d bands.", "r²SCAN": {"program": "VASP, shifted towards our DFT code", "charge": 0, "energy_eV": 1.55}, "HSE06": {"program": "our DFT code", "charge": -1, "energy_eV": 1.07, "by_charge_with_fermi_level_at_valence_band_top_eV": {"+1": -0.22, "0": 1.18, "−1": 3.97, "−2": 9.09}}, "rev-vdW-DF2": {"program": "VASP, shifted towards our DFT code", "charge": 0, "energy_eV": 1.75}, "agreement": {"on_the_sign": "they agree", "spread_eV": 0.68, "spread_as_percent_of_the_mean_size": 47}}, "explaining_quantities": {"about": "These are for the first supercell, and the charges that came out stable, except those whose energy is only an estimate. Each functional relaxes from the last one's structure, and stops once it's predicted to gain under 8 meV more (16 in r²SCAN, after its first step), so distances may be a few hundredths of an Å off its own minimum, or still the last one's. One k-point can split bonds that should be equal, by as much as 6% for a soft centre in a narrow gap, and so a splitting of that size doesn't show a real distortion. A guest's move off its site may be false too. Orbitals are Kohn–Sham ones at the supercell's one k-point, which misses the band edges, and count from that functional's own valence-band top with no correction for the cell's charge, so they aren't transition levels. The nearest atoms needn't all be bonded.", "host_band_edges_on_r²SCAN's_structure_with_the_mean_potentials_aligned": {"r²SCAN": {"valence_band_top_eV": 0.0, "conduction_band_bottom_eV": 4.94}, "HSE06": {"valence_band_top_eV": -0.61, "conduction_band_bottom_eV": 5.17}}, "host_static_permittivity_in_r²SCAN_principal_values": [5.0, 5.1, 8.9], "r²SCAN": {"moments_and_shares": "within VASP's atomic spheres", "nearest_atoms_of_the_replaced_atom_Å": {"N": [1.69, 1.72, 1.73, 1.73]}, "by_charge": {"+1": {"nearest_atoms_Å": {"N": [1.79, 1.79, 1.81, 1.81]}, "guest_off_its_site_Å": 0.02, "largest_move_of_a_host_atom_Å": 0.12, "the_cell's_moment_μB": 0, "highest_filled_orbital": {"eV": -0.1, "percent_on_the_guest": 0}, "lowest_empty_orbital": {"eV": 1.68, "percent_on_the_guest": 80}}, "0": {"nearest_atoms_Å": {"N": [1.84, 1.86, 1.87, 1.88]}, "guest_off_its_site_Å": 0.12, "largest_move_of_a_host_atom_Å": 0.38, "the_cell's_moment_μB": 1, "moment_on_the_guest_μB": 0.97, "highest_filled_orbital": {"eV": 1.3, "percent_on_the_guest": 80}, "lowest_empty_orbital": {"eV": 2.27, "percent_on_the_guest": 80}}, "-1": {"nearest_atoms_Å": {"N": [1.91, 1.94, 1.96, 1.97]}, "guest_off_its_site_Å": 0.21, "largest_move_of_a_host_atom_Å": 0.59, "the_cell's_moment_μB": 2, "moment_on_the_guest_μB": 1.79, "highest_filled_orbital": {"eV": 2.24, "percent_on_the_guest": 83}, "lowest_empty_orbital": {"eV": 3.99, "percent_on_the_guest": 80}}, "-2": {"nearest_atoms_Å": {"N": [2.01, 2.06, 2.07, 2.1]}, "guest_off_its_site_Å": 0.39, "largest_move_of_a_host_atom_Å": 0.99, "the_cell's_moment_μB": 3, "moment_on_the_guest_μB": 2.5, "highest_filled_orbital": {"eV": 3.84, "percent_on_the_guest": 85}, "lowest_empty_orbital": {"eV": 5.09, "percent_on_the_guest": 34}}}}, "HSE06": {"moments_and_shares": "Hirshfeld's and Voronoi's, in our DFT code", "nearest_atoms_of_the_replaced_atom_Å": {"N": [1.69, 1.72, 1.73, 1.73]}, "by_charge": {"+1": {"nearest_atoms_Å": {"N": [1.76, 1.77, 1.78, 1.79]}, "guest_off_its_site_Å": 0.02, "largest_move_of_a_host_atom_Å": 0.1, "the_cell's_moment_μB": 0, "highest_filled_orbital": {"eV": -0.12, "percent_on_the_guest": 0}, "lowest_empty_orbital": {"eV": 2.78, "percent_on_the_guest": 65}}, "0": {"nearest_atoms_Å": {"N": [1.83, 1.83, 1.85, 1.86]}, "guest_off_its_site_Å": 0.12, "largest_move_of_a_host_atom_Å": 0.36, "the_cell's_moment_μB": 1, "moment_on_the_guest_μB": 0.92, "highest_filled_orbital": {"eV": 0.63, "percent_on_the_guest": 51}, "lowest_empty_orbital": {"eV": 3.55, "percent_on_the_guest": 66}}, "-1": {"nearest_atoms_Å": {"N": [1.9, 1.93, 1.94, 1.95]}, "guest_off_its_site_Å": 0.22, "largest_move_of_a_host_atom_Å": 0.58, "the_cell's_moment_μB": 2, "moment_on_the_guest_μB": 1.76, "highest_filled_orbital": {"eV": 1.68, "percent_on_the_guest": 61}, "lowest_empty_orbital": {"eV": 5.27, "percent_on_the_guest": 56}}, "-2": {"nearest_atoms_Å": {"N": [2.02, 2.05, 2.06, 2.08]}, "guest_off_its_site_Å": 0.39, "largest_move_of_a_host_atom_Å": 1.01, "the_cell's_moment_μB": 3, "moment_on_the_guest_μB": 2.57, "highest_filled_orbital": {"eV": 3.53, "percent_on_the_guest": 69}, "lowest_empty_orbital": {"eV": 5.98, "percent_on_the_guest": 0}}}}, "DD-RSH-CAM": {"moments_and_shares": "Hirshfeld's and Voronoi's, in our DFT code", "nearest_atoms_of_the_replaced_atom_Å": {"N": [1.69, 1.72, 1.73, 1.73]}, "by_charge": {"+1": {"nearest_atoms_Å": {"N": [1.75, 1.76, 1.77, 1.78]}, "guest_off_its_site_Å": 0.02, "largest_move_of_a_host_atom_Å": 0.09, "the_cell's_moment_μB": 0, "highest_filled_orbital": {"eV": -0.12, "percent_on_the_guest": 0}, "lowest_empty_orbital": {"eV": 4.6, "percent_on_the_guest": 64}}, "0": {"nearest_atoms_Å": {"N": [1.82, 1.83, 1.85, 1.85]}, "guest_off_its_site_Å": 0.09, "largest_move_of_a_host_atom_Å": 0.31, "the_cell's_moment_μB": 1, "moment_on_the_guest_μB": 0.96, "highest_filled_orbital": {"eV": -0.01, "percent_on_the_guest": 8}, "lowest_empty_orbital": {"eV": 5.39, "percent_on_the_guest": 65}}, "-1": {"nearest_atoms_Å": {"N": [1.91, 1.93, 1.94, 1.96]}, "guest_off_its_site_Å": 0.19, "largest_move_of_a_host_atom_Å": 0.54, "the_cell's_moment_μB": 2, "moment_on_the_guest_μB": 1.8, "highest_filled_orbital": {"eV": 0.64, "percent_on_the_guest": 29}, "lowest_empty_orbital": {"eV": 7.23, "percent_on_the_guest": 43}}, "-2": {"nearest_atoms_Å": {"N": [2.05, 2.07, 2.08, 2.09]}, "guest_off_its_site_Å": 0.4, "largest_move_of_a_host_atom_Å": 1.07, "the_cell's_moment_μB": 3, "moment_on_the_guest_μB": 2.66, "highest_filled_orbital": {"eV": 2.66, "percent_on_the_guest": 66}, "lowest_empty_orbital": {"eV": 7.66, "percent_on_the_guest": 0}}}}}, "structure": {"host": {"relaxed_in": "r²SCAN", "relaxed_by": "our DFT code", "cell": {"a": 5.467, "b": 13.926, "c": 4.85}, "sites": [["Si", "8b", 0.097, 0.2023, 0], ["C", "4a", 0, 0, 0.0491], ["N", "8b", 0.0282, 0.0856, 0.0553], ["N", "8b", 0.1257, 0.228, 0.6543]], "starting_structure": "a calculated one from the Materials Project"}, "defect_in_r²SCAN": {"supercell_vectors_Å": [[10.935, 0.0, 0.0], [5.467, -6.963, -7.274], [5.467, 6.963, -7.274]], "the_16_nearest_atoms_from_the_guest_by_charge_Å": {"+1": [["N", -0.37, -1.72, 0.3], ["N", 0.2, 0.38, -1.74], ["N", 1.58, 0.38, 0.78], ["N", -1.25, 1.05, 0.8], ["C", -0.53, -2.93, 0.29], ["Si", -1.07, 1.37, -2.45], ["Si", 1.7, 0.01, 2.48], ["Si", 1.75, -0.02, -2.45], ["Si", -1.05, 1.36, 2.5], ["Si", -2.77, 1.35, 0.0], ["Si", 2.8, 1.36, -0.01], ["N", -2.54, 0.97, -1.66], ["N", 0.17, 0.35, 3.19], ["N", 2.05, -1.63, -2.12], ["N", 2.93, 0.97, -1.68], ["N", -0.65, 2.95, -2.11]], "0": [["N", -0.62, -1.71, 0.27], ["N", 0.29, 0.33, -1.8], ["N", 1.67, 0.42, 0.74], ["N", -1.18, 1.23, 0.78], ["Si", -0.93, 1.34, -2.46], ["C", -0.54, -2.92, 0.26], ["Si", 1.78, 0.07, 2.41], ["Si", -1.0, 1.43, 2.47], ["Si", -2.68, 1.43, -0.03], ["Si", 1.84, 0.01, -2.49], ["N", -2.43, 0.97, -1.68], ["Si", 2.86, 1.38, -0.04], ["N", 0.25, 0.42, 3.14], ["N", 2.27, -1.6, -2.22], ["N", 3.02, 1.01, -1.71], ["N", -0.53, 2.94, -2.13]], "-1": [["N", -0.74, -1.72, 0.37], ["N", 0.36, 0.39, -1.87], ["N", -1.13, 1.4, 0.77], ["N", 1.78, 0.4, 0.73], ["Si", -0.85, 1.38, -2.48], ["C", -0.55, -2.9, 0.33], ["Si", -2.6, 1.51, -0.05], ["Si", 1.84, 0.15, 2.38], ["Si", -0.95, 1.53, 2.44], ["N", -2.36, 1.02, -1.7], ["Si", 1.88, 0.09, -2.51], ["N", 0.31, 0.53, 3.12], ["Si", 2.91, 1.38, -0.05], ["N", 2.34, -1.54, -2.3], ["N", 3.1, 1.05, -1.74], ["N", -0.51, 3.02, -2.17]], "-2": [["N", -0.71, -1.61, 0.96], ["N", 0.4, 0.57, -1.94], ["N", 1.86, 0.59, 0.69], ["N", -1.08, 1.64, 0.72], ["C", -0.52, -2.76, 0.65], ["Si", 1.88, 0.36, 2.34], ["Si", -0.78, 1.59, -2.5], ["Si", -0.9, 1.72, 2.37], ["Si", -2.54, 1.72, -0.08], ["N", -2.31, 1.27, -1.74], ["Si", 1.92, 0.28, -2.54], ["N", 0.37, 0.79, 3.1], ["Si", 2.95, 1.57, -0.09], ["N", 2.4, -1.36, -2.34], ["N", 2.19, -1.27, 2.79], ["N", -3.71, 0.64, 0.67]]}}}, "notes": {"on all the methods": ["Charges from +1 to −3 were calculated, in a supercell of 84 atoms whose images lie 10.9 Å apart. There, at one mean-value k-point, away from Γ, VASP relaxed 65 defect structures with PBEsol, and then, with r²SCAN, the best at each charge that the defect held. A relaxation stops, often at its first step in the second functional, once it is predicted to gain under 4 meV more in the first or 8 meV in the second (16 after its first step), and that gain is counted. One that runs out of steps may have up to 50 meV left. The size correction (after Kumagai and Oba) uses a static permittivity of 5.0 to 8.9 by axis. Of the structures in PBEsol, 24 began from random distortions, at charges of +1, 0, −1 and −2. Where PBEsol left other forms near the best there, the lowest few were relaxed in r²SCAN too. That stage, with its finds carried to nearby charges, lowered the first supercell's own state by 0.27 eV at −2.", "Only the nearest neighbours are listed, so longer bonds may be left out.", "Every value leaves out spin–orbit coupling, which in r²SCAN hardly changes the host's gap.", "The host was relaxed with its symmetry kept. On a coarser k-mesh that both codes took, VASP's gap with the supercell's PAW files differs from our DFT code's in HSE06 by +0.001 eV (+0.0%), and in DD-RSH-CAM by +0.026 eV (+0.4%).", "DD-RSH-CAM's share of exact exchange comes from the electronic permittivity in r²SCAN, and wasn't made self-consistent. Fitted to the screening in the random-phase approximation on r²SCAN's bands, its inverse range is 1.31 Å⁻¹.", "The search can still miss a lower structure. In 91 settled defects of a random sample, twelve further random starting structures at each charge that they held lowered the least energy at some Fermi level by over 0.1 eV in 11, in r²SCAN's first supercell. The median of those falls was 0.4 eV (17% of the gap), and the largest 1.9 eV. Counting unstable charges too, 27 of 424 states fell by over 0.1 eV. This record's values include no such further random structures.", "At a charge of −2, the stage with random starts replaced the search's earlier state, for a gain of under 0.5 eV. That earlier state didn't go on to any larger supercell or hybrid, where it could be the lower. ", "To scale any error here, 0.1 eV is 1.7% of this crystal's gap in HSE06. The tests and other runs of ours that the methods' notes cite mostly used earlier builds of the programs."], "on r²SCAN": ["Aligned by the mean electrostatic potential, HSE06's valence-band top lies 0.61 eV below r²SCAN's, and its conduction-band bottom 0.23 eV above r²SCAN's, whose gap is 4.94 eV with the supercell's settings. Unless it is said below, a deep level stays put while those edges move, so its depth changes by that edge's shift.", "With r²SCAN, VASP also relaxed the states that are stable or nearly so in a larger supercell, of 168 atoms whose images lie 13.9 Å apart, and corrected them likewise. That changed their energies by +0.02 eV at +1, +0.03 eV at 0, +0.05 eV at −1 and +0.08 eV at −2. The results include those changes, while the structures and the relaxation that follows a capture are the first cell's. Any other charge takes the change of the nearest one that was repeated. Counting from the valence-band top, the first cell alone gave (+1/0) at 1.80 eV; (0/−1) at 3.08 eV; (−1/−2) at 5.19 eV.", "At a charge of +1, it has 4 N at 1.80 Å, where Si had 4 N at 1.69 to 1.73 Å. At a charge of 0, with one unpaired electron and 88% of the atoms' spin on one V, it has 4 N at 1.84 to 1.88 Å, where Si had 4 N at 1.69 to 1.73 Å. At a charge of −1, with two unpaired electrons and 94% of the atoms' spin on one V, it has 4 N at 1.91 to 1.97 Å, where Si had 4 N at 1.69 to 1.73 Å. At a charge of −2, with three unpaired electrons and 93% of the atoms' spin on one V, it has 4 N at 2.01 to 2.10 Å, where Si had 4 N at 1.69 to 1.73 Å, and lies 0.4 Å off the site, and one N atom has moved 1.0 Å away from the defect's site.", "By these energies the crystal can't form from N₂ at 1000 K and 1 bar (−1.03 eV for N), so, of the growths that its competing phases allow, the one that needs the least of that gas is taken, whether or not it is the best. These energies put the crystal 82 meV per atom above its competing phases of other formulas, so it is taken as level with them, which narrows the chemical potentials' range or fixes them.", "At a charge of −1 the defect can capture a hole from the valence-band top, which frees 3.10 eV. The atoms then move, by 1.9 amu^½ Å in mass-weighted distance, and give 0.80 eV to phonons, so the emission peaks at 2.30 eV. Of that relaxation, 0.24 eV is the correction for the cell's size, mostly for the ions' polarisation beyond it. The motion and its forces are only those within the cell. That makes the band 0.69 eV wide at half its height in the cold, and 0.70 eV at 300 K. The two states' parabolas cross 1.6 eV up, which is the classical barrier to capture without light. Any error in HSE06's gap passes into these energies. Stiff modes rule the phonons' mean energy, so the Huang–Rhys factor is a lower bound. This isn't the light of a transition within V's own d or f shells, which wasn't calculated. The hole is taken from its band's edge, though by this method it first traps itself in this crystal, by 0.30 eV, which would lower the zero-phonon line by as much. In our tests of an earlier version of this method in GaN, emission peaks were 0.15 to 0.9 eV too low, or 4 to 26% of its gap.", "Where V has a partly filled d or f shell, its levels are less sure, since r²SCAN misplaces such a shell.", "With the Fermi level less than 0.51 eV above the valence-band top, or less than 1.39 eV below the conduction-band bottom, its energy is below zero, so it would form until it had pushed the Fermi level back. No growth is in equilibrium with so unstable a crystal. ", "The size correction reaches 2.5 eV in the first supercell, so the energy at a charge of −3 is less sure. By this method, the last electron at a charge of −2 is bound hardly more deeply, if at all, than one that traps itself in the perfect crystal, which gains 1.38 eV with its self-interaction avoided. So it may belong or pass to the host, and that charge may not be stable. HSE06 often makes so wide a gap too narrow, by a few tenths of an eV or, in the widest, by over 2 eV, so levels may lie further from one edge or both than is given, and one just inside the true gap may be missed. The edges' error also passes into the formation energies of charged states, and of those with a shallow or localised carrier.", "The chemical potentials rest on energies at 0 K in r²SCAN, by our DFT code, of the elements, the host and any competing phases, each relaxed within its symmetry and searched for lower magnetic states in small cells. Those phases were picked from lists of known and predicted crystals by earlier calculations and learned potentials' estimates, so one may have been missed. Unmeasured cells that seem to be only the host with a little of the guest weren't counted.", "The formation energy depends only on the difference between the two chemical potentials, and other pairs may give the same."], "on HSE06": ["Our DFT code then relaxed the perfect cell and five of the defect's structures in HSE06, on the same lattice. The perfect cell's atoms moved by up to 0.01 Å, which gained 0.07 eV, and the defect's structures were given the same moves beforehand. The valence-band top and the gap of 5.78 eV are HSE06's by our DFT code for the crystal's own cell, whose atoms were relaxed likewise, but on a k-mesh and with its symmetry kept. That widened the gap by 0.01 eV.", "At each structure's end our DFT code searched for a lower electronic state, with the net spin free. The atoms were held in that search, so it can miss a state that is lower only once they have moved. For the states that count it found none more than 0.03 eV lower.", "With r²SCAN, VASP also relaxed the states that are stable or nearly so in a larger supercell, of 168 atoms whose images lie 13.9 Å apart, and corrected them likewise. That changed their energies by +0.02 eV at +1, +0.03 eV at 0, +0.05 eV at −1 and +0.08 eV at −2. HSE06 wasn't run in that cell, and its energies at those charges are given the same changes. Any other charge takes the change of the nearest one that was repeated.", "As the Fermi level rises through the gap, the defect's charge goes from +1 to 0, then −1, then −2. (+1/0) lies 1.40 eV above the valence-band top and 4.38 eV below the conduction-band bottom. (0/−1) lies 2.79 eV above the valence-band top and 2.99 eV below the conduction-band bottom. (−1/−2) lies 5.13 eV above the valence-band top and 0.65 eV below the conduction-band bottom.", "Counting from the valence-band top, the study from r²SCAN's energies, in HSE06's gap of 5.77 eV on r²SCAN's structure, has (+1/0) at 1.80 eV; (0/−1) at 3.10 eV; (−1/−2) at 5.22 eV.", "At a charge of +1, it has 4 N at 1.76 to 1.79 Å, where Si had 4 N at 1.69 to 1.73 Å. At a charge of 0, with one unpaired electron and 92% of the atoms' spin on one V, it has 4 N at 1.83 to 1.86 Å, where Si had 4 N at 1.69 to 1.73 Å. At a charge of −1, with two unpaired electrons and 88% of the atoms' spin on one V, it has 4 N at 1.90 to 1.95 Å, where Si had 4 N at 1.69 to 1.73 Å. At a charge of −2, with three unpaired electrons and 86% of the atoms' spin on one V, it has 4 N at 2.02 to 2.08 Å, where Si had 4 N at 1.69 to 1.73 Å, and lies 0.4 Å off the site, and one N atom has moved 1.0 Å away from the defect's site.", "The defect's own relaxation in HSE06 gained 0.07 eV at +1, 0.03 eV at 0, 0.02 eV at −1, 0.03 eV at −2 and 0.05 eV at −3.", "At a charge of 0 the defect can capture an electron from the conduction-band bottom, which frees 2.99 eV. The atoms then move, by 1.9 amu^½ Å in mass-weighted distance, and give 0.89 eV to phonons, so the emission peaks at 2.10 eV. Of that relaxation, 0.27 eV is the correction for the cell's size, mostly for the ions' polarisation beyond it. The motion and its forces are only those within the cell. By the forces that set off that motion, the phonons' mean energy is 120 meV, and so the Huang–Rhys factor is 7.5. That makes the band 0.77 eV wide at half its height in the cold, and 0.78 eV at 300 K. The two states' parabolas cross 1.2 eV up, which is the classical barrier to capture without light. Any error in HSE06's gap passes into these energies. Stiff modes rule the phonons' mean energy, so the Huang–Rhys factor is a lower bound. This isn't the light of a transition within V's own d or f shells, which wasn't calculated. This hybrid's light, as it's calculated here, wasn't checked against measurement.", "Where V has a partly filled d or f shell, its levels are less sure, since its starting structures and spins come from semilocal functionals, and a hybrid too can misplace such a shell.", "In the study in r²SCAN, the last electron at a charge of −2 is bound hardly more deeply, if at all, than one that traps itself in the perfect crystal, which gains 1.38 eV with its self-interaction avoided. So it may belong or pass to the host, and that charge may not be stable. HSE06 often makes so wide a gap too narrow, by a few tenths of an eV or, in the widest, by over 2 eV, so levels may lie further from one edge or both than is given, and one just inside the true gap may be missed."], "on DD-RSH-CAM": ["Our DFT code then relaxed the perfect cell and five of the defect's structures in DD-RSH-CAM, on the same lattice. The perfect cell's atoms moved by up to 0.05 Å, which gained 0.36 eV, and the defect's structures were given the same moves beforehand. The valence-band top and the gap of 7.46 eV are DD-RSH-CAM's by our DFT code for the crystal's own cell, whose atoms were relaxed likewise, but on a k-mesh and with its symmetry kept. That widened the gap by 0.04 eV. DD-RSH-CAM's share of exact exchange falls from 100% at short range to 30% at long range, which is the inverse of the crystal's electronic permittivity, and is half way between at 0.4 Å.", "At each structure's end our DFT code searched for a lower electronic state, with the net spin free. The atoms were held in that search, so it can miss a state that is lower only once they have moved. For the states that count it found none more than 0.03 eV lower.", "With r²SCAN, VASP also relaxed the states that are stable or nearly so in a larger supercell, of 168 atoms whose images lie 13.9 Å apart, and corrected them likewise. That changed their energies by +0.02 eV at +1, +0.03 eV at 0, +0.05 eV at −1 and +0.08 eV at −2. DD-RSH-CAM wasn't run in that cell, and its energies at those charges are given the same changes. Any other charge takes the change of the nearest one that was repeated.", "As the Fermi level rises through the gap, the defect's charge goes from +1 to 0, then −1, then −2. (+1/0) lies 1.48 eV above the valence-band top and 5.98 eV below the conduction-band bottom. (0/−1) lies 2.97 eV above the valence-band top and 4.49 eV below the conduction-band bottom. (−1/−2) lies 5.94 eV above the valence-band top and 1.52 eV below the conduction-band bottom.", "Counting from the valence-band top, the study from r²SCAN's energies, in HSE06's gap of 5.8 eV, has (+1/0) at 1.80 eV; (0/−1) at 3.10 eV; (−1/−2) at 5.22 eV. That puts (+1/0) 3.97 eV, (0/−1) 2.67 eV and (−1/−2) 0.55 eV below HSE06's conduction-band bottom.", "At a charge of +1, it has 4 N at 1.75 to 1.78 Å, where Si had 4 N at 1.69 to 1.73 Å. At a charge of 0, with one unpaired electron and 94% of the atoms' spin on one V, it has 4 N at 1.82 to 1.85 Å, where Si had 4 N at 1.69 to 1.73 Å. At a charge of −1, with two unpaired electrons and 91% of the atoms' spin on one V, it has 4 N at 1.91 to 1.96 Å, where Si had 4 N at 1.69 to 1.73 Å. At a charge of −2, with three unpaired electrons and 89% of the atoms' spin on one V, it has 4 N at 2.05 to 2.09 Å, where Si had 4 N at 1.69 to 1.73 Å, and lies 0.4 Å off the site, and one N atom has moved 1.1 Å away from the defect's site.", "The defect's own relaxation in DD-RSH-CAM gained 0.12 eV at +1, 0.09 eV at 0, 0.09 eV at −1, 0.16 eV at −2 and 0.40 eV at −3.", "At a charge of 0 the defect can capture an electron from the conduction-band bottom, which frees 4.49 eV. The atoms then move, by 1.9 amu^½ Å in mass-weighted distance, and give 1.04 eV to phonons, so the emission peaks at 3.45 eV. Of that relaxation, 0.28 eV is the correction for the cell's size, mostly for the ions' polarisation beyond it. The motion and its forces are only those within the cell. By the forces that set off that motion, the phonons' mean energy is 128 meV, and so the Huang–Rhys factor is 8.1. That makes the band 0.86 eV wide at half its height in the cold, and 0.86 eV at 300 K. The two states' parabolas cross 2.9 eV up, which is the classical barrier to capture without light. Any error in DD-RSH-CAM's gap passes into these energies. Stiff modes rule the phonons' mean energy, so the Huang–Rhys factor is a lower bound. This isn't the light of a transition within V's own d or f shells, which wasn't calculated. This hybrid's light, as it's calculated here, wasn't checked against measurement.", "Where V has a partly filled d or f shell, its levels are less sure, since its starting structures and spins come from semilocal functionals, and a hybrid too can misplace such a shell.", "In the study in r²SCAN, the last electron at a charge of −2 is bound hardly more deeply, if at all, than one that traps itself in the perfect crystal, which gains 1.38 eV with its self-interaction avoided. So it may belong or pass to the host, and that charge may not be stable."]}, "run_times": ["HSE06 single point, with a search for lower states, in our DFT code, 2 runs (84 atoms): 262 to 790 s each on 8 vCPUs (AMD EPYC, Intel Xeon).", "HSE06 relaxation, with a search for lower states, in our DFT code, 6 runs (84 atoms): 236 to 3,817 s each on 8 vCPUs (AMD EPYC, Intel Xeon).", "HSE06 band edges of the host in our DFT code (14 atoms): 15 s on 16 vCPUs (AMD EPYC).", "HSE06 relaxation of the host's own cell in our DFT code (14 atoms): 46 s on 8 vCPUs (Intel Xeon).", "HSE06 band edges of the host in our DFT code (14 atoms): 40 s on 8 vCPUs (AMD EPYC).", "DD-RSH-CAM single point, with a search for lower states, in our DFT code, 2 runs (84 atoms): 283 to 924 s each on 8 vCPUs (AMD EPYC, Intel Xeon).", "DD-RSH-CAM relaxation, with a search for lower states, in our DFT code, 7 runs (84 atoms): 471 to 3,502 s each on 8 vCPUs (AMD EPYC, Intel Xeon).", "DD-RSH-CAM band edges of the host in our DFT code (14 atoms): 22 s on 16 vCPUs (AMD EPYC).", "DD-RSH-CAM relaxation of the host's own cell in our DFT code (14 atoms): 86 s on 8 vCPUs (AMD EPYC).", "DD-RSH-CAM band edges of the host in our DFT code (14 atoms): 120 s on 8 vCPUs (Intel Xeon).", "HSE06 single point of a reference in our DFT code, 2 runs (1 to 2 atoms): 13 to 29 s each on 8 vCPUs (AMD EPYC).", "r²SCAN single point, with a search for lower states, in our DFT code, 5 runs (84 atoms): 35 to 210 s each on 8 vCPUs (AMD EPYC, Intel Xeon).", "r²SCAN single point of a reference in our DFT code, 2 runs (1 to 2 atoms): 3 to 5 s each on 8 vCPUs (AMD EPYC, Intel Xeon).", "G₀W₀ of the host in our DFT code (14 atoms): 20 s on 16 vCPUs (Intel Xeon).", "G₀W₀ of a doped supercell in our DFT code (84 atoms): 287 s on 16 vCPUs (Intel Xeon)."]}